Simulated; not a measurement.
{"material": "amorphous Ge₅₀Ti₂₆Zr₂₄ oxide", "family": "optical oxide films and glasses", "design": {"base": "Ge", "second": "Ti", "second_percent": 26, "third": "Zr", "third_percent": 24, "fourth": null, "fourth_percent": 0}, "nominal_atomic_percent": {"Ge": 16.67, "O": 66.67, "Ti": 8.67, "Zr": 8.0}, "method": "One cell of this glass, which learned potentials quenched from the melt and DFT then relaxed. One cell's values scatter about the glass's. Springs kept the hot anions from pairing. So fast a quench leaves more disorder than a real glass has, and the composition may really crystallise or unmix. VASP then calculated the cells in r²SCAN+rVV10 at one k-point, without spin. A cell counts as relaxed if no force is over 0.15 eV/Å. A learned potential proposes how the ions follow a strain or a field, and directions in which it slides are pinned. That can leave one cell's modulus a fifth too high. The moduli are Voigt's averages, an upper bound. Neighbours are counted within 1.32 times the cation's usual distance to its three nearest anions, and their means are over the cations. The mean bond length averages each kind of bond's median. The formation energy is from the elements' crystals and molecules, whose runs had their own cutoff and k-meshes, with no correction. The electrons' responses are plain r²SCAN's. The spectrum is of independent electrons on a finer mesh, with the empty bands raised by HSE06's shift. Tauc's line is fitted where α is 30,000 to 200,000 per cm, and no gap is given where it ends well below the cells' lowest transitions. The index is at 633 nm, from ε∞ in a finite field, with that spectrum's dispersion.", "check_against_measurements": {"summary": "Against measurements on dense films and bulk glasses of oxides and oxynitrides, this method's mean error, and its root-mean-square error in a change, were: density 1% low and 5% (45 cases); Young's modulus 18% low and 21% (29 cases); index 1% high and 3% (34 cases); dielectric constant κ 3% low and 37% (76 cases); Tauc gap 13% low and 23% (31 cases, and 1 with no value). Over amorphous materials of all sorts, they were 1% high and 2% for 50 bond lengths, and 1% high and 13% for 53 coordination numbers. No formation energy or thermal conductivity was compared.", "properties": {"density": {"bar": "met", "least_change_taken_as_resolved": "12%"}, "Young's modulus": {"bar": "missed, with an error in a change of 21% (23% among films), against a bar of 11% and 64% for predicting no change", "least_change_taken_as_resolved": "26%"}, "refractive index": {"bar": "missed, with an error in a change of 4.1% among films, against a bar of 3.5% and 19% for predicting no change", "least_change_taken_as_resolved": "7%"}, "dielectric constant κ": {"bar": "missed, with an error in a change of 37% (45% among films), against a bar of 15% and 90% for predicting no change", "least_change_taken_as_resolved": "57%"}, "Tauc gap": {"bar": "missed, with an error in a change of 23%, against a bar of 9% and 39% for predicting no change", "least_change_taken_as_resolved": "26%"}, "mean bond length": {"bar": "missed, with an error in a change of 2.7% among films, against a bar of 2% and 22% for predicting no change", "least_change_taken_as_resolved": "4%"}, "mean coordination number": {"bar": "missed, with an error in a change of 13% (15% among films), against a bar of 10% and 69% for predicting no change", "least_change_taken_as_resolved": "17%"}}}, "atoms_in_the_cell": {"Ge": 17, "O": 68, "Ti": 9, "Zr": 8}, "density_g_per_cm3": 4.65, "youngs_modulus_gpa": 110.059, "mean_coordination": 5.176, "mean_bond_length_angstrom": 1.921, "formation_energy_ev_per_atom": -2.589, "static_dielectric_constant": 16.205, "refractive_index": 2.046, "tauc_gap_ev": 4.552, "bulk_modulus_gpa": 87.359, "shear_modulus_gpa": 42.658, "electronic_dielectric_constant": 4.035, "hse06_gap_between_levels_at_gamma_ev": 4.622, "failures": [], "structure_from_the_learned_potential": {"cubic_cell_side_angstrom": 10.809, "positions_angstrom": {"Ge": [[2.212, 3.426, 0.757], [8.485, 10.708, 10.628], [2.996, 0.676, 9.426], [8.26, 3.023, 0.896], [3.252, 3.239, 4.755], [4.008, 9.296, 3.558], [0.636, 9.948, 10.368], [5.967, 10.488, 8.645], [4.322, 0.327, 1.265], [10.592, 5.347, 7.564], [4.562, 6.069, 7.871], [9.839, 3.169, 5.337], [2.63, 6.43, 4.596], [0.981, 1.483, 3.129], [1.281, 9.49, 4.945], [6.885, 7.801, 8.656], [9.128, 6.478, 10.121]], "O": [[4.626, 2.023, 1.015], [10.629, 6.641, 0.182], [2.86, 10.486, 5.388], [8.48, 10.117, 3.623], [4.616, 3.081, 3.645], [3.605, 4.397, 1.429], [0.276, 9.837, 1.226], [6.077, 8.908, 9.811], [6.179, 4.998, 2.168], [4.403, 8.418, 2.053], [8.341, 9.371, 0.971], [1.82, 2.365, 4.383], [9.625, 6.936, 2.762], [7.646, 3.479, 10.187], [8.614, 10.626, 6.58], [6.59, 0.911, 4.544], [9.406, 4.069, 6.841], [6.838, 7.458, 2.796], [2.448, 8.498, 3.904], [8.996, 4.41, 1.721], [3.26, 10.014, 8.028], [9.576, 1.994, 8.652], [9.816, 10.156, 9.587], [5.349, 8.973, 4.633], [6.21, 6.211, 8.546], [9.43, 5.086, 9.02], [3.758, 0.105, 2.933], [4.058, 4.409, 8.055], [3.061, 10.551, 0.173], [4.181, 2.296, 5.925], [1.842, 1.835, 1.652], [2.822, 4.797, 5.342], [2.456, 6.873, 0.858], [8.209, 2.754, 4.79], [7.021, 2.53, 2.081], [5.195, 6.78, 0.42], [10.098, 1.952, 3.259], [5.976, 4.649, 5.407], [1.183, 0.405, 9.298], [7.71, 7.906, 5.424], [8.907, 1.301, 0.898], [4.826, 6.869, 6.354], [10.581, 8.461, 4.479], [5.927, 10.433, 1.253], [4.186, 6.419, 3.682], [0.683, 10.595, 3.642], [8.602, 7.674, 8.924], [2.676, 2.461, 10.109], [1.421, 8.541, 9.735], [0.805, 4.176, 1.52], [8.005, 5.711, 4.215], [1.437, 6.124, 3.341], [5.611, 0.32, 6.882], [10.51, 4.419, 4.307], [1.939, 4.7, 10.036], [7.043, 2.812, 7.494], [0.703, 6.668, 8.378], [7.419, 0.398, 9.355], [10.602, 1.761, 6.039], [1.107, 4.153, 7.528], [3.351, 7.017, 8.727], [2.728, 1.717, 7.842], [0.739, 9.687, 6.68], [7.85, 6.633, 0.488], [2.111, 7.311, 6.024], [4.811, 0.78, 9.369], [10.05, 6.457, 6.298], [6.532, 9.07, 7.488]], "Ti": [[8.444, 3.314, 8.485], [0.015, 5.239, 2.702], [2.506, 3.586, 8.5], [7.76, 5.884, 2.305], [9.229, 7.023, 4.864], [1.501, 6.54, 10.198], [5.179, 3.408, 2.009], [4.02, 6.474, 1.633], [3.702, 0.537, 6.692]], "Zr": [[10.213, 0.446, 7.466], [6.284, 8.443, 1.086], [9.896, 9.076, 2.609], [7.03, 9.939, 5.552], [6.046, 6.567, 4.761], [8.155, 1.276, 3.299], [6.261, 2.757, 5.713], [2.062, 8.285, 7.754]]}}, "structure_relaxed_by_dft": {"cubic_cell_side_angstrom": 10.755, "positions_angstrom": {"Ge": [[2.185, 3.364, 0.761], [8.465, 10.659, 10.598], [3.008, 0.653, 9.369], [8.193, 3.014, 0.866], [3.227, 3.297, 4.742], [3.965, 9.306, 3.61], [0.68, 9.907, 10.356], [5.959, 10.452, 8.62], [4.298, 0.317, 1.258], [10.543, 5.272, 7.516], [4.558, 6.013, 7.811], [9.815, 3.114, 5.212], [2.6, 6.461, 4.519], [0.982, 1.418, 3.16], [1.281, 9.27, 4.969], [6.886, 7.766, 8.593], [9.093, 6.441, 10.067]], "O": [[4.518, 2.031, 1.036], [10.589, 6.566, 0.205], [2.948, 10.252, 5.325], [8.441, 10.076, 3.638], [4.622, 3.186, 3.663], [3.532, 4.402, 1.439], [0.313, 9.799, 1.269], [6.071, 8.866, 9.759], [6.128, 4.989, 2.081], [4.395, 8.432, 2.069], [8.313, 9.319, 0.998], [1.814, 2.394, 4.358], [9.547, 6.883, 2.736], [7.579, 3.488, 10.11], [8.593, 10.603, 6.566], [6.521, 0.911, 4.51], [9.368, 4.001, 6.775], [6.801, 7.433, 2.785], [2.416, 8.402, 3.756], [8.924, 4.384, 1.719], [3.304, 9.966, 8.006], [9.564, 1.989, 8.667], [9.797, 10.097, 9.579], [5.346, 8.912, 4.627], [6.219, 6.168, 8.451], [9.397, 5.037, 8.977], [3.737, 0.155, 2.935], [4.076, 4.343, 7.983], [3.035, 10.449, 0.169], [4.142, 2.274, 5.864], [1.777, 1.765, 1.64], [2.759, 4.851, 5.335], [2.419, 6.922, 0.824], [8.13, 2.76, 4.748], [6.939, 2.516, 2.041], [5.133, 6.775, 0.406], [10.053, 1.981, 3.385], [5.912, 4.703, 5.507], [1.194, 0.394, 9.234], [7.685, 7.856, 5.399], [8.882, 1.309, 0.932], [4.686, 6.917, 6.328], [10.506, 8.341, 4.467], [5.936, 10.429, 1.254], [4.182, 6.377, 3.65], [0.669, 10.495, 3.716], [8.608, 7.645, 8.857], [2.66, 2.415, 10.054], [1.391, 8.486, 9.654], [0.736, 4.088, 1.465], [7.894, 5.654, 4.185], [1.464, 6.055, 3.229], [5.586, 0.35, 6.86], [10.405, 4.503, 4.279], [1.955, 4.649, 9.972], [7.013, 2.734, 7.461], [0.74, 6.594, 8.315], [7.416, 0.418, 9.318], [10.591, 1.76, 6.033], [1.137, 4.1, 7.466], [3.339, 6.933, 8.71], [2.756, 1.682, 7.784], [0.767, 9.65, 6.688], [7.791, 6.616, 0.462], [1.959, 7.417, 5.888], [4.82, 0.775, 9.402], [9.949, 6.424, 6.318], [6.513, 9.04, 7.437]], "Ti": [[8.417, 3.283, 8.422], [0.004, 5.222, 2.624], [2.52, 3.534, 8.441], [7.703, 5.854, 2.282], [9.174, 6.908, 4.84], [1.509, 6.465, 10.115], [5.116, 3.431, 1.979], [3.953, 6.505, 1.625], [3.72, 0.519, 6.606]], "Zr": [[10.216, 0.457, 7.457], [6.243, 8.421, 1.088], [9.842, 9.016, 2.614], [7.046, 9.898, 5.521], [5.997, 6.598, 4.758], [8.063, 1.279, 3.274], [6.222, 2.791, 5.694], [2.112, 8.257, 7.741]]}}, "run_times": ["melt and quench on the learned potential PET-MAD-S 1.6 (with VASP's single points, to correct its pressure), 6 runs (99 to 102 atoms): 8,403 to 11,179 s each on 4 vCPUs (AMD EPYC).", "r²SCAN+rVV10 relaxation in VASP, 6 runs (99 to 102 atoms): 1,103 to 3,698 s each on 16 vCPUs (AMD EPYC, Intel Xeon).", "r²SCAN response to a field in VASP, 4 runs (99 to 102 atoms): 1,884 to 4,055 s each on 16 vCPUs (AMD EPYC, Intel Xeon).", "r²SCAN+rVV10 force constants in VASP, 4 runs (99 to 102 atoms): 1,191 to 3,070 s each on 16 vCPUs (AMD EPYC).", "r²SCAN+rVV10 elastic constants in VASP, 6 runs (99 to 102 atoms): 2,090 to 5,204 s each on 16 vCPUs (AMD EPYC, Intel Xeon).", "HSE06 levels in VASP, 4 runs (99 to 102 atoms): 200 to 541 s each on 16 vCPUs (AMD EPYC, Intel Xeon).", "r²SCAN optical spectrum in VASP, 4 runs (99 to 102 atoms): 843 to 1,337 s each on 16 vCPUs (AMD EPYC, Intel Xeon)."]}